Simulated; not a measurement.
{"formula": "TaFeIrGa", "space_group": "F-43m", "property": "magnetic moments under pressure", "method": {"name": "r²SCAN, from cells of slightly less and more volume with the shape and atoms relaxed, at 0 K", "program": "dft", "known_error": "In our tests of r²SCAN on three strongly magnetic metals, the net moment's fall with pressure was within 12% of the measured one in two of them, but three times too small in YFe₂, and in 29 crystals whose d ln m/d ln V was 1 or more, another meta-GGA found no magnetic order in half, and typically differed by a factor of two in the rest."}, "notes": ["The values leave out spin–orbit coupling.", "The remaining notes are on the crystal's structure and ground state.", "r²SCAN puts the magnetic metals Cr, Fe and Co too low in energy beside many of their compounds, so one that has been made can seem unstable, most of all where that element is among its competing phases.", "r²SCAN can give a metal moments that are too large, or that the real one lacks, and can choose the wrong order."], "caution": "The crystal's structure or ground state is in some doubt; see the notes after the results.", "structure": {"cell": {"a": 6.121}, "sites": [["Ta", "4a", 0, 0, 0], ["Fe", "4c", 0.25, 0.25, 0.25], ["Ir", "4d", 0.75, 0.75, 0.75], ["Ga", "4b", 0.5, 0.5, 0.5]], "relaxed_in": "r²SCAN", "starting_structure": "a calculated one from the Open Quantum Materials Database"}, "values": {"log_moment_slope_with_log_volume": 1.96, "hydrostatic_bulk_modulus_GPa": 223}, "ground_state": {"method": "r²SCAN", "program": "dft", "energy_above_hull_meV_per_atom": 20, "magnetic_order": "antiferromagnetic"}, "notes_on_the_results": {"notes": ["With 2% less and more volume (steps of 0.02 in ln V), and the shape and atoms relaxed, in the same magnetic order, the pressure changes by +4.67 and −4.24 GPa, which is a bulk modulus of 223 GPa.", "The integral of the spin density's size, which is 0.66 μB per atom, changes by −3.91% when squeezed and by +3.95% when stretched, so d ln m/d ln V is 1.96.", "The remaining notes are on the crystal's structure and ground state.", "In its magnetic order, a distortion strains the crystal by up to 0.9%, which is averaged out in the structure that is given."]}, "run_times": {"this_property": ["r²SCAN relaxation in a fixed cell, 7 runs (8 atoms, 768 k-points, spin-polarised, 1 step): 17 to 36 s each on 16 vCPUs (Intel Xeon), summing to 2.9 min."]}}